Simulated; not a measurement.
{"property": "binding of a point defect to a dislocation", "host": "SiC", "host_structure": "4H", "dislocation": "basal 90° Shockley partial", "burgers_vector": "1/3⟨1-100⟩, 1.78 Å long", "line": "⟨11-20⟩", "glide_plane": "(0001)", "core": "C core", "form": "glide set, with the double-period reconstruction", "defect": "V in place of Si", "series": ["Substitutes for Si, and its vacancy, at the basal 90° Shockley partial (C core; double period) in 4H-SiC, by defect", "V in place of Si at the dislocations of 4H-SiC, by dislocation"], "definition": "The defect's energy in the perfect crystal less that at its best place found at the core, each over the same cell without it, so that a positive value means attraction. The defect is defined by the atoms added and removed, and may take any shape. The main value has the Fermi level at the middle of each method's own gap, and on each side the charge that HSE06 makes stable there, among those found. The cores' own bands keep their filling.", "cell": "A periodic cell of 896 atoms, 12.3 Å long along the line, has two straight dislocations of opposite sign, joined by a ribbon of single Shockley stacking fault. Each lies 19 Å from the nearest other, and the cell was strained to cancel its mean stress, except along the line. The two cores are chemically unlike. One dislocation takes the defect.", "method": "Plane-wave PAW DFT in our DFT code, at 0 K, with no vibrations or spin–orbit coupling. Every run has a cutoff of 330 eV (the middle of its fade, and below the program's default for many elements) and Gaussian smearing of 0.01 eV. r²SCAN relaxed the structures, at its own lattice. The values in HSE06 and a dielectric-dependent r²SCAN hybrid (15.1% exact exchange, which is 1/ε∞ in r²SCAN) are single points on those. Each supercell's energy follows our DFT code's search for lower electronic states, magnetic ones included. The reference is a perfect supercell of 896 atoms with the same length along the line. Forces are under 0.02 eV/Å, at the k-point (¼, ¼, ¼). Charged cells have Kumagai and Oba's correction, with r²SCAN's static permittivity (a mean of 10.0), and the two cells are aligned by the potential at the atoms farthest from the cores. A charge counts only where our own test finds its carriers bound to the defect, and not spread through the cell or along a core. A carrier that only a hybrid's own relaxation would trap is missed.", "search": "At the core the learned potential PET-OMat made 64 relaxations, from unlike sites and from random leaps. At each charge of the main search another learned potential relaxed 44 starts. DFT relaxed 9 structures: the lowest of those and some sites picked for their strain or bonding, and at other charges its own lowest. The perfect crystal was searched likewise, with 6 in DFT.", "known_errors": "This kind of calculation missed its small check against measurements. In Si, r²SCAN binds neutral O 44% and neutral B 90% more strongly than measured, and neutral Au 53% more weakly, though measurements average over sites. A weaker check of sites, mostly against images of nitride alloys, passed with 9 of 10: in eight cases in GaN, AlN and diamond (four from one experiment) r²SCAN puts the solute on the observed side of the core, as its size alone would, and in GaN it picks the dislocation that gathers more Al, but not the one that gathers more Mg. Binding energies in other hosts, and the charge levels, are unchecked. In 15 repeats, a cell with 1.8 times the atoms changed r²SCAN's binding by 0.025 eV (3%) on average, and by up to 0.08 eV (20%) for a charged dopant in GaAs. In 5, a longer line changed it by 0.016 eV (1%) on average. In 29 random cases, two searches from different seeds, one twice as wide and neither with exchanges of atoms, gave main values within 0.05 eV in 25. For a vacancy and an interstitial in SiC they differed by 0.6 and 0.7 eV (19 and 66%). In 6 cases the energy at some charge differed by over 0.1 eV, so the other charges and the levels are less sure. On 67 bindings in 14 semiconductors, r²SCAN in VASP differed by 0.024 eV (2%) on average, and at most by 0.18 eV (43%), for Cu in InP. That leaves out five in which VASP ended in another spin state, and those in which it gave no value. In 58 tests of r²SCAN, PBEsol and RPBE on small cells, these settings gave forces within 0.5% of those at 600 eV with the default cores.", "charge": {"at_the_core": 0, "in_the_perfect_crystal": 0}, "binding_energy_eV": {"r²SCAN": 0.91, "HSE06": 0.88, "dielectric-dependent r²SCAN hybrid": 0.9}, "by_charge": {"+1": {"r²SCAN at the core": "4 C at 1.89–2.06 Å, 0.0 μB", "r²SCAN in the perfect crystal": "4 C at 1.92–1.93 Å, 0.0 μB", "binding_eV": {"r²SCAN": 0.58, "HSE06": 0.56}}, "0": {"r²SCAN at the core": "4 C at 1.91–2.11 Å, 1.0 μB", "r²SCAN in the perfect crystal": "4 C at 1.96–1.99 Å, 1.0 μB", "binding_eV": {"r²SCAN": 0.91, "HSE06": 0.88}}, "−1": {"r²SCAN at the core": "4 C at 1.93–2.16 Å, 2.0 μB", "r²SCAN in the perfect crystal": "4 C at 2.02–2.05 Å, 2.0 μB", "binding_eV": {"r²SCAN": 1.04, "HSE06": 0.98}}}, "charge_levels": {"about": "Transitions between the charges that count, in eV above the perfect crystal's valence edge, so with no shallow, hydrogen-like ones. HSE06 has only the charges that r²SCAN makes stable in or near its gap, at the core or in the crystal. The core's are given only within the window in which the clean core stays neutral, as judged by the clean array's bands and by opening a bond to trap two carriers.", "r²SCAN": {"crystal's_gap": 2.61, "in_the_perfect_crystal": {"+1/0": 0.98, "0/−1": 1.76}, "window": [0.48, 2.4], "at_the_core": {"+1/0": 0.66, "0/−1": 1.63}, "binding_eV_with_the_Fermi_level_at_the_window's_ends": [0.58, 1.04]}, "HSE06": {"crystal's_gap": 3.14, "in_the_perfect_crystal": {"+1/0": 1.05, "0/−1": 1.96}, "window": [0.49, 2.91], "at_the_core": {"+1/0": 0.74, "0/−1": 1.85}, "binding_eV_with_the_Fermi_level_at_the_window's_ends": [0.56, 0.98]}}, "structures_in_r²SCAN": {"about": "Of the main states. Atoms are given in Å from the guest, with z along the line, and at the core y normal to (0001). The crystal's nearest neighbours are 1.89 Å apart. A Löwdin charge depends on its basis, and suits only a comparison of the two places.", "clean_core": {"period_ang": 6.16, "in_6.16_ang_of_line": {"rings_of_3_4_5_or_7_atoms": {"5": 4, "7": 8}, "atoms_without_their_four_usual_neighbours": {"C bonded to 1 C and 3 Si": 4}}, "shortest_and_longest_bonds_ang": {"Si–C": [1.82, 2.0], "C–C": [1.68, 1.69]}, "least_and_greatest_bond_angle_deg": [92, 136]}, "at_the_core": {"ang_from_the_core's_middle": 0.7, "side": "away from the extra half-plane (stretched)", "clean_site's_Voronoi_volume_percent_over_the_crystal's": 5.9, "clean_site's_neighbours": {"C": 4}, "electron's_potential_energy_at_the_clean_site_over_the_far_atoms'_eV": -0.14, "nearest_atoms": "4 C at 1.91–2.11 Å", "ang_off_its_site": 0.21, "host_atoms_that_moved_over_0.3_bonds": 0, "Lowdin_charge_e": 1.12, "moment_added_to_the_cell_muB": 1.0, "guest's_Hirshfeld_moment_muB": 0.96, "atoms": ["V 0.00 0.00 0.00", "C -0.91 -0.82 1.46", "C -0.31 1.97 0.33", "C 1.89 -0.71 0.47", "C 0.33 -0.83 -1.91", "C -2.39 -0.74 0.61", "Si 2.73 -0.03 -1.06", "Si -0.22 -2.62 -1.33", "Si 1.51 2.52 0.40", "Si -1.28 2.52 -1.19", "Si -0.86 -0.03 -3.02", "C 1.85 -0.78 -2.50", "Si -0.38 -2.63 1.80", "Si 2.57 -0.03 2.04", "C 2.45 1.88 -1.13", "Si -0.86 0.00 3.21", "C -0.43 1.85 -2.77", "Si 2.18 -2.56 0.39"]}, "in_the_perfect_crystal": {"nearest_atoms": "4 C at 1.96–1.99 Å", "ang_off_its_site": 0.06, "host_atoms_that_moved_over_0.3_bonds": 0, "Lowdin_charge_e": 1.13, "moment_added_to_the_cell_muB": 1.0, "guest's_Hirshfeld_moment_muB": 0.92, "relaxation_volume_from_the_cell's_pressure_ang3": 3.9, "atoms": ["V 0.00 0.00 0.00", "C 0.94 -0.58 -1.62", "C 0.92 -0.61 1.63", "C -1.87 -0.61 0.02", "C 0.01 1.99 -0.01", "Si 0.89 -2.47 -1.54", "Si -1.80 -2.48 0.01", "Si 0.90 -2.48 1.57", "C 0.00 -3.08 0.01", "Si -2.68 0.06 -1.53", "Si 2.67 0.06 1.55", "Si 0.00 0.06 -3.09", "Si 2.69 0.06 -1.54", "Si -0.01 0.06 3.11", "Si -2.69 0.06 1.56", "Si -0.89 2.57 1.54", "Si -0.90 2.58 -1.54", "Si 1.78 2.58 0.01"]}}, "run_times": ["r²SCAN relaxation of the host alone in the dipole's cell, with a search for lower electronic states, in our DFT code (896 atoms): 516 s on 32 vCPUs (AMD EPYC).", "a search of a defect's sites and shapes, with the learned potential PET-OMat, 2 runs (896 atoms): 349 to 385 s each on 16 vCPUs (AMD EPYC).", "r²SCAN relaxation of the defect in the dipole's cell, with a search for lower electronic states, in our DFT code, 9 runs (896 atoms): 1,424 to 2,624 s each on 32 vCPUs (AMD EPYC, Intel Xeon).", "relaxations with a learned potential, and not DFT, 6 runs (896 atoms): 6 to 16 s each on one shared H100.", "HSE06 single point of the defect in the dipole's cell, with a search for lower electronic states, in our DFT code, 4 runs (896 atoms): 95 to 190 s each on one H200.", "HSE06 single point of the host alone in the dipole's cell, with a search for lower electronic states, in our DFT code (896 atoms): 58 s on one H200.", "HSE06 single point of the defect in the dipole's cell, with a search for lower electronic states, in our DFT code (896 atoms): 206 s on one H100.", "r²SCAN relaxation of carriers that the clean core traps, in the dipole's cell, with a search for lower electronic states, in our DFT code, 2 runs (896 atoms): 707 to 1,144 s each on 32 vCPUs (AMD EPYC).", "HSE06 single point of carriers that the clean core traps, in the dipole's cell, with a search for lower electronic states, in our DFT code (896 atoms): 91 s on one H200.", "dielectric-dependent r²SCAN hybrid single point of the defect in the dipole's cell, with a search for lower electronic states, in our DFT code (896 atoms): 258 s on one H200.", "dielectric-dependent r²SCAN hybrid single point of the host alone in the dipole's cell, with a search for lower electronic states, in our DFT code (896 atoms): 86 s on one H100.", "r²SCAN relaxation of the host alone in the perfect supercell, with a search for lower electronic states, in our DFT code (896 atoms): 455 s on 32 vCPUs (AMD EPYC).", "r²SCAN relaxation of the defect in the perfect supercell, with a search for lower electronic states, in our DFT code, 6 runs (896 atoms): 897 to 2,443 s each on 32 vCPUs (AMD EPYC, Intel Xeon).", "HSE06 single point of the defect in the perfect supercell, with a search for lower electronic states, in our DFT code, 2 runs (896 atoms): 77 to 284 s each on one H200.", "HSE06 single point of the host alone in the perfect supercell, with a search for lower electronic states, in our DFT code (896 atoms): 61 s on one H200.", "HSE06 single point of the defect in the perfect supercell, with a search for lower electronic states, in our DFT code (896 atoms): 83 s on one H100.", "dielectric-dependent r²SCAN hybrid single point of the defect in the perfect supercell, with a search for lower electronic states, in our DFT code (896 atoms): 246 s on one H200.", "dielectric-dependent r²SCAN hybrid single point of the host alone in the perfect supercell, with a search for lower electronic states, in our DFT code (896 atoms): 88 s on one H100."]}